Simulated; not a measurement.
{"formula": "Cd2Sn2AsP3", "space_group": "C2", "property": "point defect", "of": {"defect": "O on P's site", "site": ["P", "2b", 0, 0.751, 0.5]}, "method": {"name": "HSE06 supercell at one k-point, with the atoms held where r²SCAN+rVV10 left them after a search in PBEsol, and corrected for its size", "program": "VASP 6.6.1, with our DFT code for the band gap and the permittivities, and pydefect 0.10.1 for the correction"}, "notes": ["Charges from +1 to −1 were calculated, in a supercell of 48 atoms whose images lie 11.1 Å apart. There, at one mean-value k-point, away from Γ, VASP relaxed twelve defect structures with PBEsol, and then, with r²SCAN+rVV10, the best at each charge that the defect held. A relaxation stops, often at its first step in the second functional, once it is predicted to gain under 4 meV more in the first or 8 meV in the second, and that gain is counted. One that runs out of steps may have up to 50 meV left. The size correction (after Kumagai and Oba) uses a static permittivity of 13.9 to 14.3 by axis. Of two sites it is on the one that is lowest at a charge of +1, by 0.10 eV in PBEsol. Its other charges were started only there, and on another site its levels may differ.", "Only the nearest neighbours are listed, so longer bonds may be left out."], "caution": "The crystal's structure or ground state is in some doubt; see the notes after the results.", "structure": {"cell": {"a": 13.079, "b": 5.939, "c": 5.977, "beta": 116.97}, "sites": [["Cd", "4c", 0.1297, 0, 0.8697], ["Sn", "4c", 0.1256, 0.511, 0.3785], ["As", "2a", 0, 0.2561, 0], ["P", "2b", 0, 0.751, 0.5], ["P", "4c", 0.2505, 0.2596, 0.7409]], "relaxed_in": "r²SCAN+rVV10", "starting_structure": "a calculated one from the Open Quantum Materials Database"}, "values": {"host_band_gap_eV": 0.97, "stable_charges": [1, -1], "further_charges_may_be_stable": true, "transition_levels": [{"charges": "+1/-1", "above_valence_band_eV": 0.8, "below_conduction_band_eV": 0.16}]}, "ground_state": {"method": "r²SCAN+rVV10", "program": "our DFT code", "energy_above_hull_meV_per_atom": 2, "magnetic_order": "none"}, "notes_on_the_results": {"notes": ["VASP then ran HSE06 on three of the defect's structures and on the perfect cell, with the atoms held. Those are the states that were stable in r²SCAN or might become so, and the hybrid hasn't tested any other charge. The valence-band top is the perfect cell's highest level, moved by r²SCAN's step from its k-point to the true top, and the gap of 1.0 eV is HSE06's by our DFT code. These values leave out spin–orbit coupling, which narrows the ground state's gap by 0.02 eV.", "As the Fermi level rises through the gap, the defect's charge goes from +1 to −1. (+1/−1) lies 0.80 eV above the valence-band top and 0.16 eV below the conduction-band bottom. It takes more than one electron at once, but there the charge 0 lies 0.09 eV higher, so near that a negative U isn't shown.", "Counting from the valence-band top, the study from r²SCAN+rVV10's energies, in the same gap, has (+1/−1) at 0.73 eV.", "At a charge of +1, it has 2 Sn at 2.16 Å and 2 Cd at 2.54 Å, where P had 2 Sn at 2.52 Å and 2 Cd at 2.56 Å, and lies 0.3 Å off the site. At a charge of −1, it has 2 Sn at 2.01 to 2.63 Å and 2 Cd at 2.28 to 2.41 Å, where P had 2 Sn at 2.52 Å and 2 Cd at 2.56 Å, and lies 0.6 Å off the site.", "The remaining notes are on the crystal's structure and ground state.", "At its size, the gap in r²SCAN+rVV10 is typically 20 to 40% too narrow, by our tests, and can be under half the real one."], "on_the_method": {"known_error": "Twenty donors' levels were 0.13 eV from measured ones on average, but the eight deeper than 0.1 eV were 0.3 off and the worst 1.2."}}, "run_times": {"this_property": ["Our DFT code, r²SCAN single point, 2 runs (8 atoms): 12 s (48 k-points) and 27 s (200 k-points) on 4 vCPUs.", "Our DFT code, r²SCAN single point with band energies, 2 runs (8 atoms, 128 k-points): 17 s (bands at 5 k-points) and 34 s (bands at 194 k-points) on 4 vCPUs (Intel Xeon 6975P-C).", "Our DFT code, HSE06 single point (8 atoms, 75 k-points): 68 s on 16 vCPUs (AMD EPYC).", "Our DFT code, r²SCAN single point with band energies (8 atoms, 5×5×5 k-mesh, bands at 4 k-points): 10 s on 4 vCPUs (Intel Xeon 6975P-C).", "Our DFT code, r²SCAN DFPT Γ-point phonons, permittivity and Born charges with their ground state (8 atoms, 200 k-points, further k-points of its own for the field's response): 20 min on 4 vCPUs (Intel Xeon Platinum 8259CL).", "pydefect, finite-size charge corrections, 13 runs: 2 to 4 s each on 4 vCPUs, summing to 43 s.", "Its runs, timed or not, include those on the perfect crystal, and the semilocal search for the defect's structures."]}}